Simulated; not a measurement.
{"material": "amorphous Sb₅₈Ge₅S₃₇", "nominal_atomic_percent": {"Ge": 5.0, "S": 37.0, "Sb": 58.0}, "how_its_cells_were_made": "A learned potential (a NEP) cooled 6 melts of about 100 atoms (starting temperature 1200 K) at 0.7 K/ps, under 0.3 GPa, and another, PET-MAD, annealed them. VASP, in r²SCAN+rVV10 without spin, then relaxed each glass's atoms and volume at 0 K. The melts were cooled under a load, which was chosen to bring six trial glasses near their measured densities. So fast a quench leaves more disorder than a real glass has, and the composition may really crystallise or unmix.", "cell": "Number 5 of 6. One cell's values scatter about the glass's.", "atoms_in_the_cell": {"Ge": 5, "S": 37, "Sb": 58}, "structure": {"method": "A learned potential's quench, last relaxed in r²SCAN+rVV10 by our DFT code.", "cubic_cell_side_angstrom": 14.199, "positions_angstrom": {"Ge": [[8.44, 11.55, 13.03], [12.33, 1.06, 1.37], [13.8, 7.73, 10.16], [0.53, 3.3, 2.45], [7.05, 7.29, 2.73]], "S": [[13.24, 4.75, 3.23], [1.11, 12.14, 5.6], [2.23, 4.6, 1.8], [14.05, 2.31, 0.58], [13.55, 9.24, 3.54], [13.87, 6.85, 0.35], [4.06, 13.07, 3.23], [0.5, 6.53, 8.52], [2.75, 12.61, 14.14], [8.03, 5.29, 2.96], [13.15, 9.69, 9.15], [11.2, 2.69, 11.99], [1.94, 5.07, 11.73], [4.63, 3.15, 10.98], [3.88, 3.03, 7.26], [6.16, 1.6, 5.03], [13.46, 13.45, 2.12], [5.22, 5.25, 4.85], [9.08, 12.69, 11.2], [6.02, 9.0, 8.03], [8.61, 8.63, 1.86], [2.57, 9.0, 4.59], [8.86, 1.55, 0.06], [1.08, 1.74, 3.95], [6.42, 8.19, 4.69], [2.48, 9.17, 1.16], [13.48, 3.39, 9.41], [7.54, 11.6, 3.55], [1.44, 1.6, 11.91], [6.58, 12.7, 13.63], [10.05, 14.02, 3.63], [5.22, 1.2, 0.59], [1.62, 5.17, 5.44], [9.74, 12.32, 0.57], [5.38, 7.04, 1.28], [4.19, 14.12, 8.84], [10.85, 7.11, 4.47]], "Sb": [[10.52, 4.74, 0.54], [7.29, 10.88, 9.18], [13.52, 12.64, 12.12], [12.18, 12.82, 4.15], [6.63, 0.44, 8.87], [10.89, 0.52, 13.3], [7.84, 13.83, 1.31], [9.22, 8.91, 9.99], [4.35, 10.73, 0.39], [6.41, 2.85, 7.17], [5.45, 7.36, 11.44], [12.7, 4.56, 12.88], [3.65, 13.49, 11.22], [11.54, 6.7, 11.18], [11.54, 7.37, 1.23], [5.86, 5.03, 14.13], [0.75, 6.49, 2.55], [6.49, 3.05, 1.95], [12.94, 6.48, 6.72], [6.38, 5.46, 9.33], [3.05, 3.2, 12.9], [12.9, 9.39, 6.67], [11.65, 10.5, 2.48], [9.55, 9.27, 4.12], [12.33, 1.81, 5.69], [13.93, 10.19, 13.57], [4.99, 11.55, 6.53], [10.78, 5.28, 8.45], [4.44, 3.11, 3.97], [11.28, 8.89, 13.02], [8.39, 3.86, 10.64], [0.78, 2.95, 6.14], [8.47, 5.63, 12.92], [8.41, 6.93, 7.82], [11.22, 11.35, 10.53], [1.44, 10.54, 2.99], [4.04, 9.06, 9.61], [12.75, 1.15, 10.14], [10.1, 0.83, 9.05], [10.79, 2.2, 3.3], [5.38, 10.31, 3.87], [9.16, 11.0, 7.0], [6.58, 1.76, 11.53], [1.63, 2.52, 9.6], [3.71, 5.44, 6.77], [1.61, 9.97, 6.68], [3.2, 13.61, 5.51], [2.94, 6.88, 13.03], [9.26, 5.38, 5.18], [11.29, 12.7, 7.9], [1.33, 12.19, 10.09], [8.24, 8.85, 12.67], [7.46, 12.9, 5.68], [0.66, 0.13, 8.28], [5.09, 10.93, 11.58], [3.08, 0.31, 1.5], [1.46, 8.93, 11.66], [10.01, 2.82, 6.94]]}}, "density": {"method": "The volume that VASP's r²SCAN+rVV10 gave after the learned potential's quench.", "known_error": "It was about 4% under the measured density in 32 chalcogenide glasses and films.", "g_per_cm3": 5.0}, "thermal_conductivity": {"method": "Calculated by the harmonic theory of Allen and Feldman, in r²SCAN+rVV10 without spin, by our plane-wave PAW DFT code. That relaxed the cell's atoms again at its volume, to 0.003 eV/Å, and found its force constants by perturbation theory, at 300 eV and Γ. They were interpolated to 4×4×4 wavevectors. The long-ranged forces of the Born charges are left out in this cell, where the filled and empty levels at that k-point, which may be a defect's, lie within 0.5 eV, and the levels there are smeared by 0.05 eV. A mode's diffusivity sums its couplings to the others by the heat flux, and we gave that sum's delta function a Gaussian's standard deviation of 0.43 meV, which is four spacings of the lower half of the modes. The modes have Bose–Einstein statistics, and the structure is frozen at every temperature. Anharmonicity, the long free paths of sound waves, any electrons' heat and a film's interfaces are left out.", "known_error": "It usually reads low, and it failed its check on changes. For about 35 chalcogenide glasses and films at room temperature, it gave a median of about 0.75 of the measured value, and 0.6 to 1.15 for eight in ten. Most bulk selenides read about 0.7, as did Ge₂Sb₂Te₅, the best-measured film, while one laboratory's films and two Te-rich glasses mostly read high. It followed the changes among bulk Ge–Ga–Se glasses, but among like tellurides it did worse than assuming none. Other temperatures are unchecked, and many such glasses soften or crystallise below 600 K.", "at_300_k_w_per_m_k": 0.159, "along_x_y_and_z_at_300_k_w_per_m_k": [0.165, 0.162, 0.151], "by_temperature_w_per_m_k": {"100 K": 0.143, "150 K": 0.152, "200 K": 0.156, "250 K": 0.158, "300 K": 0.159, "400 K": 0.161, "500 K": 0.161, "600 K": 0.162}}, "run_times": ["r²SCAN+rVV10 relaxation, perturbation theory and Allen–Feldman sums in our DFT code (100 atoms): 623 s on 16 vCPUs (AMD EPYC)."]}